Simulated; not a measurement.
{"formula": "Rb4SiSe4", "space_group": "P4_2/nmc", "property": "effective masses", "method": {"name": "r²SCAN+rVV10 without spin–orbit coupling or phonons, as the bare bands' conductivity masses, averaged over each edge's carriers at 300 K", "program": "The DFT code and BoltzTraP2 26.3.1", "known_error": "We have no test on bands as narrow as its holes', whose masses depend strongly on the functional, and whose real carriers often hop as small polarons, while in our tests the electrons' masses of 12 semiconductors were 8% off HSE06's."}, "notes": ["A carrier's mass is the harmonic mean over directions.", "The distance to the next band is the least at one k-point, among the states within 0.1 eV of the edge.", "Spin–orbit coupling splits a degenerate valence top, and can make the holes' density-of-states mass lighter.", "The remaining notes are on the crystal's structure and ground state.", "The gap in r²SCAN+rVV10 is typically 20 to 30% too narrow, by our tests."], "caution": "The crystal's structure or ground state is in some doubt; see the notes after the results.", "structure": {"origin_choice": 2, "cell": {"a": 9.406, "c": 7.09}, "sites": [["Rb", "8g", 0.25, 0.026, 0.5916], ["Si", "2a", 0.75, 0.25, 0.75], ["Se", "8g", 0.25, 0.5465, 0.0725]], "relaxed_in": "r²SCAN+rVV10", "starting_structure": "a calculated one from the Alexandria database"}, "values": {"electron_mass_mₑ": 0.35, "electron_masses_by_direction_mₑ": {"in the ab plane": 0.34, "along c": 0.38}, "electron_density_of_states_mass_mₑ": 0.34, "effective_density_of_conduction_states_at_300_K_per_cm3": 5e+18, "conduction_bottom_at": "Γ", "distance_to_the_next_conduction_band_eV": 0.33, "hole_mass_mₑ": 8.4, "hole_masses_by_direction_mₑ": {"in the ab plane": 6.8, "along c": 16}, "hole_density_of_states_mass_mₑ": 10, "effective_density_of_valence_states_at_300_K_per_cm3": 8.4e+20, "valence_top_at": "Γ", "distance_to_the_next_valence_band_eV": 0.0}, "ground_state": {"method": "r²SCAN+rVV10", "program": "dft", "energy_above_hull_meV_per_atom": 20, "magnetic_order": "none"}, "notes_on_the_results": {"notes": ["Two bands meet at the valence top, to within 5 meV.", "The remaining notes are on the crystal's structure and ground state.", "The crystal lies 20 meV per atom above another structure of this formula, one built by analogy with a form of Cs₄SiSe₄, in space group P-43n."]}, "run_times": {"this_property": ["r²SCAN+rVV10 single point with band energies, 6 runs (18 atoms, 16 k-points): from 14 s (bands at 21 k-points) to 69 s (bands at 320 k-points) on 16 vCPUs, summing to 3.9 min.", "BoltzTraP2, band interpolation and Boltzmann transport (18 atoms, 8 bands, 213 irreducible k-points): 7 s on 4 vCPUs (AMD EPYC).", "Together these used 63 vCPU-minutes."]}}